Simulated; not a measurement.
{"formula": "InTaCl6", "space_group": "R-3m", "property": "refractive index and optical absorption", "method": {"name": "r²SCAN+rVV10 by independent particles, moved to HSE06's gap, without excitons, local fields, phonons or spin–orbit coupling", "program": "dft", "known_error": "In our tests on 54 crystals with direct gaps over 1.2 eV, it missed the refractive index measured below the gap by 3% on average, while Abbe numbers were about a quarter too high, and absorption near the edge was often only half the measured."}, "notes": ["The onsets share the error of HSE06's gap. We have no test on such crystals, and in our tests on other compounds of early transition metals HSE06 was usually wider than the measured gap, mostly an edge of absorption, by 0.4 to 1.0 eV.", "Coordinates of k are in the reciprocal axes of the conventional cell.", "The remaining notes are on the crystal's structure and ground state.", "The gap of a halide in r²SCAN+rVV10 is typically 25 to 35% too narrow, by our tests."], "caution": "Some of these results are doubtful; see the notes after them.", "values": {"refractive_index_at_long_wavelengths": 2.12, "electronic_permittivity": 4.5, "refractive_index_at_589_nm": 2.25, "refractive_index_at_589_nm_by_polarisation": {"across c": 2.22, "along c": 2.31}, "birefringence_at_long_wavelengths": 0.063, "birefringence_at_589_nm": 0.091, "abbe_number": 10, "onset_of_direct_absorption_at_1_per_μm_eV": 3.12, "onset_above_band_gap_eV": 0.02, "onset_of_direct_absorption_at_10_per_μm_eV": 3.33, "direct_absorption_at_589_nm_per_μm": 0, "efficiency_of_an_ideal_solar_cell_0.5_μm_thick_by_direct_absorption_percent": 3.3}, "structure": {"cell": {"a": 9.416, "c": 8.436}, "sites": [["In", "3a", 0, 0, 0], ["Ta", "3b", 0, 0, 0.5], ["Cl", "18h", 0.1171, 0.8829, 0.6629]], "relaxed_in": "r²SCAN+rVV10", "starting_structure": "a calculated one from the Alexandria database"}, "ground_state": {"method": "r²SCAN+rVV10", "program": "dft", "energy_above_hull_meV_per_atom": 33, "magnetic_order": "none"}, "notes_on_the_results": {"notes": ["Every transition is moved up by 0.63 eV, which makes the least direct gap 3.12 eV, as in HSE06. The band gap in HSE06 is 3.10 eV, and without phonons nothing is absorbed between the two.", "The transition across r²SCAN+rVV10's least direct gap, at the zone-boundary point k = (0, 1, 0.5), is allowed: its Kane energy 2|p|²/m is 1.40 eV, as a mean over polarisations (0.00 across c and 4.2 along c).", "Some polarisation reaches 1 per μm at 3.12 eV, and at 3.26 eV all of them do, a spread of 0.14 eV. By axis, it is first reached at 3.26 eV across c and 3.12 eV along c.", "Up to 10 eV, the mean ε₂, smoothed by 0.1 eV, has peaks of 6.2 at 4.7 eV, 5.7 at 6.2 eV and 3.0 at 7.8 eV.", "Sunlight (AM1.5G) offers 1.4 mA/cm² above the band gap of 3.10 eV, of which a film 500 nm thick on a mirror, with no reflection at its front, absorbs 1.3. With only the radiative loss of a perfect absorber with that gap, a film's efficiency would be 3.3%.", "Spin–orbit coupling, which is left out, narrows the least direct gap by 0.05 eV, and may move the onsets by as much.", "The remaining notes are on the crystal's structure and ground state.", "The crystal's relaxation began in space group C2/m with 8 atoms in the primitive cell, and ended within 0.03 Å of the higher symmetry of space group R-3m.", "The crystal's strongest bonds, judged by their lengths, formed layers before its relaxation, and now form a three-dimensional network.", "Another structure of this formula, one built by analogy with a form of TlTaCl₆, in space group Cc, lies 24 meV per atom below the crystal."]}, "run_times": {"this_property": ["HSE06 single point with band energies (8 atoms, 45 k-points, bands at 7 k-points): 14 s on 16 vCPUs (AMD EPYC).", "r²SCAN+rVV10 single point with independent-particle optics (8 atoms, 84 k-points, 79 bands, k·p interpolation between the k-points): 19 s on 4 vCPUs (AMD EPYC).", "r²SCAN+rVV10 single point with independent-particle optics (8 atoms, 84 k-points, 1 k-point for the optics, 20 empty bands): 32 s on 4 vCPUs (Intel Xeon).", "Together these used 7.1 vCPU-minutes."]}}